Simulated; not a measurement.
{"material": "Ga0.75Sc0.25N with La on 4.17% of the cation sites, stress-free", "wanted": "its permittivity, stiffness and piezoelectric constants", "series": ["Wurtzites with 2 La on cation sites, in a cell of 48 formula units, stress-free: the host changes", "Ga0.75Sc0.25N with 2 X on cation sites, in a cell of 48 formula units, stress-free: the element X changes", "Ga0.75Sc0.25N with n La on cation sites, in a cell of 48 formula units, stress-free: the number n changes"], "method": "Plane-wave PAW DFT in our DFT code, at 0 K, in a neutral periodic cell of 48 formula units, Ga34Sc12La2N48, with a smooth cutoff centred at 570 eV (510 in HSE06). Structures were searched with the learned potential PET-MAD, and relaxed on the forces of r²SCAN+rVV10. The cations are in one fixed quasi-random arrangement. The cell's a and c are relaxed, and it keeps its hexagonal shape. Values in r²SCAN, PBEsol, LDA and HSE06 are each relaxed again in that functional, on its own lattice. Gaps are between the last filled and the first empty level on four k-points that include Γ, after a search for lower electronic states. Optical permittivities and Born charges are by perturbation theory, on k-points that our DFT code refines. The ions' harmonic response, the stiffness and the Berry phases are by finite differences on a shifted 2×2×2 k-mesh, and in HSE06 on those four points.", "definitions": "Permittivities are relative and at fixed strain, stiffnesses are at fixed field, and piezoelectric constants are the proper ones. All are those of one domain, with no part from moving walls, hopping defects or a change of phase. Axis 3 is c, from a cation to the anion that it bonds along c, and the tensors are averaged about it. d33f = e33/C33 and e31f = e31 − e33·C13/C33 are a clamped film's, kt² = e33²/(e33² + ε₀·ε33·C33), and the sound speed is the longitudinal one at open circuit. The effective polar frequency is that at which one vibration with all the Born charges' strength would give the ions' part of the permittivity. The shifts are means along axis 3, for a field or a strain along it, and linearity is tested only there. Coordinations are Hoppe's effective ones.", "known_errors": ["Mean errors of r²SCAN+rVV10 against measurements at room temperature, with marks that were set beforehand: undoped wurtzites' stiffness, 5% on 15 values (mark 10%); undoped wurtzites' piezoelectric constants, 17% on 6 values (mark 20%); undoped wurtzites' static permittivity, 8% on 5 values (mark 15%); d33 in wurtzite alloys other than AlScN, 57% on 4 values (mark 30%), which misses; their gain in d33, 37% on 6 changes with doping (mark 50%); wurtzites' optical permittivity, 12% on 11 values (mark 10%) and 37% on 5 changes with doping (mark 50%), which misses.", "For GaN alone, the sizes were off by these amounts: static permittivity +0 to +1% (2 values); stiffness −2 to +5% (5 values); optical permittivity +1% (1 value).", "Most alloys' measured values are films' or resonators', and laboratories differ by up to about half, so that error may not all be the method's. Strained films, GaN's piezoelectric constants and hosts other than AlN, GaN and ZnO weren't checked against measurements.", "Against denser k-meshes, in three alloys, the semilocal permittivities, stiffnesses and e33 moved by 0.2% at most, and the shears' e by under 2%.", "In 8 polar cells VASP, along our DFT code's patterns of shifts, differed on average by 12.6% in the ions' part of ε33, 1.2% in e33 and 0.3% in C33.", "In 12 nitride alloys, the standard deviation between two or three quasi-random arrangements was 0 to 8% in e33, 1 to 12% in d33f and 0 to 5% in ε33."], "phases": {"wurtzite": {"static_permittivity_33": {"r²SCAN+rVV10": 13.75, "r²SCAN": 13.83, "PBEsol": 14.57, "LDA": 14.21, "HSE06": 13.29}, "static_permittivity_11": {"r²SCAN+rVV10": 11.2, "r²SCAN": 11.27, "PBEsol": 11.82, "LDA": 11.51, "HSE06": 10.75}, "optical_permittivity_33": {"r²SCAN+rVV10": 5.98, "r²SCAN": 5.96, "PBEsol": 6.53, "LDA": 6.42, "HSE06": 5.55}, "optical_permittivity_11": {"r²SCAN+rVV10": 5.89, "r²SCAN": 5.87, "PBEsol": 6.4, "LDA": 6.31, "HSE06": 5.47}, "e33_C_per_m2": {"r²SCAN+rVV10": 1.64, "r²SCAN": 1.55, "PBEsol": 1.65, "LDA": 1.76, "HSE06": 1.58}, "e31_C_per_m2": {"r²SCAN+rVV10": -0.53, "r²SCAN": -0.5, "PBEsol": -0.53, "LDA": -0.57, "HSE06": -0.5}, "e15_C_per_m2": {"r²SCAN+rVV10": -0.34, "r²SCAN": -0.31, "PBEsol": -0.32, "LDA": -0.35, "HSE06": -0.3}, "d33_pm_per_V": {"r²SCAN+rVV10": 10.6, "r²SCAN": 9.9, "PBEsol": 11.5, "LDA": 11.8, "HSE06": 9.9}, "d31_pm_per_V": {"r²SCAN+rVV10": -4.3, "r²SCAN": -4.0, "PBEsol": -4.6, "LDA": -4.8, "HSE06": -3.9}, "d15_pm_per_V": {"r²SCAN+rVV10": -4.6, "r²SCAN": -4.2, "PBEsol": -4.7, "LDA": -4.9, "HSE06": -3.9}, "d33f_pm_per_V": {"r²SCAN+rVV10": 6.57, "r²SCAN": 6.23, "PBEsol": 7.04, "LDA": 7.12, "HSE06": 6.29}, "e31f_C_per_m2": {"r²SCAN+rVV10": -1.31, "r²SCAN": -1.21, "PBEsol": -1.32, "LDA": -1.44, "HSE06": -1.23}, "thickness_coupling_kt2_percent": {"r²SCAN+rVV10": 8.1, "r²SCAN": 7.3, "PBEsol": 8.2, "LDA": 9.0, "HSE06": 7.8}, "C33_GPa": {"r²SCAN+rVV10": 250, "r²SCAN": 249, "PBEsol": 234, "LDA": 247, "HSE06": 252}, "C11_GPa": {"r²SCAN+rVV10": 277, "r²SCAN": 276, "PBEsol": 264, "LDA": 279, "HSE06": 283}, "C12_GPa": {"r²SCAN+rVV10": 139, "r²SCAN": 134, "PBEsol": 133, "LDA": 144, "HSE06": 135}, "C13_GPa": {"r²SCAN+rVV10": 118, "r²SCAN": 114, "PBEsol": 113, "LDA": 122, "HSE06": 115}, "C44_GPa": {"r²SCAN+rVV10": 73, "r²SCAN": 74, "PBEsol": 69, "LDA": 71, "HSE06": 77}, "sound_speed_along_c_km_per_s": {"r²SCAN+rVV10": 7.09, "r²SCAN": 7.07, "PBEsol": 6.87, "LDA": 6.98, "HSE06": 7.12}, "gap_eV": {"r²SCAN+rVV10": 2.52, "r²SCAN": 2.52, "PBEsol": 2.06, "LDA": 2.23, "HSE06": 3.36}, "lattice_constants_A": {"r²SCAN+rVV10": [3.303, 5.223], "r²SCAN": [3.309, 5.238], "PBEsol": [3.304, 5.223], "LDA": [3.274, 5.173], "HSE06": [3.309, 5.232]}, "what_explains_them_in_r²SCAN+rVV10": {"c_over_a": 1.581, "mean_u": 0.3853, "least_and_most_buckling_of_a_column_A": [0.29, 0.69], "volume_per_cation_site_A3": 24.67, "density_g_per_cm3": 5.414, "by_element": {"Ga": {"coordination": 4.0, "bond_A": 1.96, "bader_charge_e": 1.64, "born_charge_11_33_e": [2.7, 2.78], "shift_against_N_pm_per_MV_per_cm": 0.29, "shift_against_N_pm_per_percent_of_strain": 0.84}, "Sc": {"coordination": 4.0, "bond_A": 2.084, "bader_charge_e": 1.89, "born_charge_11_33_e": [3.07, 3.34], "shift_against_N_pm_per_MV_per_cm": 0.49, "shift_against_N_pm_per_percent_of_strain": 2.26}, "La": {"coordination": 4.0, "bond_A": 2.326, "bader_charge_e": 1.84, "born_charge_11_33_e": [3.89, 4.08], "shift_against_N_pm_per_MV_per_cm": 0.45, "shift_against_N_pm_per_percent_of_strain": 2.32}, "N": {"coordination": 3.8, "bond_A": 1.987, "bader_charge_e": -1.71, "born_charge_11_33_e": [-2.84, -2.97]}}, "largest_shear_stress_that_the_held_shape_leaves_GPa": 0.3, "effective_polar_frequency_11_33_per_cm": [517, 447], "ions'_part_of_the_permittivity_33": {"linear": 7.78, "between fields of ±1 MV/cm": 7.78}, "with_the_ions_clamped": {"e33_C_per_m2": -0.89, "C33_GPa": 364}, "ions'_part_of_e33_C_per_m2": {"linear": 2.53, "between strains of ±0.5%": 2.53}}}}, "changes": {"from": "GaN with Sc on 25% of the cation sites, stress-free", "the wurtzite phase's static permittivity along c": {"r²SCAN+rVV10": 1.25, "r²SCAN": 1.26, "PBEsol": 1.36, "LDA": 1.39, "HSE06": 1.16, "methods_agree_on_the_sign": "yes"}, "the wurtzite phase's e33, in C/m²": {"r²SCAN+rVV10": 0.12, "r²SCAN": 0.12, "PBEsol": 0.17, "LDA": 0.18, "HSE06": 0.13, "methods_agree_on_the_sign": "yes"}, "the wurtzite phase's d33 with its plane clamped, in pm/V": {"r²SCAN+rVV10": 0.93, "r²SCAN": 0.93, "PBEsol": 1.26, "LDA": 1.25, "HSE06": 0.96, "methods_agree_on_the_sign": "yes"}, "the wurtzite phase's thickness coupling kt², in %": {"r²SCAN+rVV10": 0.9, "r²SCAN": 0.9, "PBEsol": 1.4, "LDA": 1.5, "HSE06": 1.1, "methods_agree_on_the_sign": "yes"}, "the wurtzite phase's C33, in GPa": {"r²SCAN+rVV10": -19, "r²SCAN": -21, "PBEsol": -22, "LDA": -22, "HSE06": -21, "methods_agree_on_the_sign": "yes"}}, "r²SCAN+rVV10_structure_of_the_wurtzite_phase": {"cell_A": [[9.908, 0.0, 0.0], [0.0, 11.441, 0.0], [0.0, 0.0, 10.446]], "fractional_positions": {"Ga": "0.9992 0.0034 0.0000; 0.1644 0.2497 0.0006; 0.0029 0.1613 0.2513; 0.1661 0.4043 0.2506; 0.9962 0.9985 0.4998; 0.1564 0.2520 0.5025; 0.9981 0.1583 0.7500; 0.1660 0.4159 0.7537; 0.0013 0.4937 0.0058; 0.1658 0.9239 0.2517; 0.0002 0.4989 0.5076; 0.1623 0.7537 0.5167; 0.9976 0.6688 0.7517; 0.1651 0.9236 0.7486; 0.3343 0.1742 0.2604; 0.4998 0.4127 0.2546; 0.5084 0.2500 0.5019; 0.3330 0.4971 0.0067; 0.5007 0.7496 0.9962; 0.5050 0.9222 0.2534; 0.5075 0.7531 0.5033; 0.4988 0.9158 0.7473; 0.8349 0.2425 0.0098; 0.6639 0.1625 0.2564; 0.6710 0.9970 0.5031; 0.8344 0.2406 0.4966; 0.6716 0.1544 0.7465; 0.6616 0.5051 0.0093; 0.8317 0.7525 0.9937; 0.8301 0.9262 0.2511; 0.6685 0.5046 0.4987; 0.8321 0.7520 0.5112; 0.6666 0.6757 0.7518; 0.8388 0.9165 0.7488", "Sc": "0.1673 0.7553 0.9764; 0.3304 0.0030 0.0080; 0.5038 0.2531 0.0000; 0.3329 0.9977 0.4831; 0.3301 0.1669 0.7380; 0.4972 0.4185 0.7460; 0.3373 0.6750 0.2438; 0.3293 0.4964 0.4877; 0.3385 0.6635 0.7405; 0.6711 0.9949 0.9941; 0.8299 0.4065 0.2408; 0.6623 0.6763 0.2463", "La": "0.0041 0.6748 0.2511; 0.8310 0.4079 0.7531", "N": "0.0003 0.0005 0.1894; 0.1675 0.2425 0.1904; 0.0011 0.1616 0.4377; 0.1518 0.4106 0.4367; 0.0016 0.9977 0.6868; 0.1487 0.2544 0.6897; 0.9985 0.1690 0.9404; 0.1667 0.4149 0.9428; 0.0095 0.4803 0.1882; 0.1879 0.7752 0.1703; 0.9990 0.6673 0.4734; 0.1513 0.9096 0.4390; 0.0200 0.5111 0.6923; 0.1608 0.7579 0.7082; 0.9886 0.6570 0.9452; 0.1595 0.9318 0.9334; 0.3354 0.0084 0.2165; 0.5014 0.2485 0.2012; 0.3317 0.1811 0.4512; 0.5121 0.4125 0.4424; 0.3333 0.9919 0.6847; 0.5155 0.2437 0.6900; 0.3280 0.1730 0.9384; 0.5008 0.4259 0.9462; 0.3305 0.4903 0.1995; 0.4991 0.7664 0.1825; 0.3314 0.6789 0.4517; 0.5143 0.9128 0.4396; 0.3228 0.4905 0.6839; 0.5095 0.7574 0.6886; 0.3431 0.6580 0.9429; 0.4951 0.9102 0.9345; 0.6645 0.0045 0.1944; 0.8328 0.2301 0.1954; 0.6668 0.1612 0.4424; 0.8338 0.4138 0.4553; 0.6678 0.9918 0.6926; 0.8345 0.2170 0.6783; 0.6773 0.1680 0.9341; 0.8281 0.4127 0.9828; 0.6537 0.5018 0.1948; 0.8178 0.7729 0.1765; 0.6716 0.6697 0.4455; 0.8340 0.9155 0.4413; 0.6498 0.5215 0.6827; 0.8338 0.7526 0.6977; 0.6675 0.6679 0.9417; 0.8468 0.9137 0.9338"}}, "run_times": ["one phase's search with PET-MAD, and its r²SCAN+rVV10 relaxations in our DFT code, 2 runs (96 atoms): 216 to 309 s each on 8 vCPUs (AMD EPYC).", "r²SCAN+rVV10 relaxations and responses to fields and strains, for 1 phase, in our DFT code (96 atoms): 132 s on one H200.", "the phases relaxed again in r²SCAN, in our DFT code, with steps from PET-MAD (96 atoms): 77 s on 8 vCPUs (AMD EPYC).", "r²SCAN relaxations and responses to fields and strains, for 1 phase, in our DFT code (96 atoms): 90 s on one H200.", "the phases relaxed again in PBEsol, in our DFT code, with steps from PET-MAD (96 atoms): 78 s on 8 vCPUs (AMD EPYC).", "PBEsol relaxations and responses to fields and strains, for 1 phase, in our DFT code (96 atoms): 77 s on one H200.", "the phases relaxed again in LDA, in our DFT code, with steps from PET-MAD (96 atoms): 73 s on 8 vCPUs (AMD EPYC).", "LDA relaxations and responses to fields and strains, for 1 phase, in our DFT code (96 atoms): 71 s on one H200.", "HSE06 relaxations and responses to fields and strains, for 1 phase, in our DFT code (96 atoms): 229 s on one H200."]}